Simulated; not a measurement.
{"formula": "C13H8Br2ClN3O2", "space_group": "P-1", "property": "band gap", "method": {"name": "HSE06, without phonons or spin–orbit coupling, but for the values that name the coupling", "program": "dft", "known_error": ""}, "notes": ["HSE06's band edges were sought on its k-mesh, at points where the ground state's bands lie at or near their edges, and where its own levels pointed to a narrower gap. So a place that symmetry doesn't fix is usually taken from those bands, and is only rough.", "Coordinates of k are in the reciprocal axes of the conventional cell."], "values": {"band_gap_eV": 2.93, "gap_type": "indirect", "valence_top_at": "near k = (0.37, 0.37, 0.22)", "conduction_bottom_at": "zone-boundary point k = (0.5, 0, 0)", "least_direct_gap_eV": 2.98, "least_direct_gap_at": "near k = (0.5, −0.15, 0.05)", "band_gap_with_spin_orbit_eV": 2.92}, "structure": {"cell": {"a": 4.928, "b": 7.693, "c": 18.483, "alpha": 103.15, "beta": 91.17, "gamma": 98.11}, "sites": [["C", "2i", 0.0024, 0.28, 0.259], ["C", "2i", 0.0339, 0.23, 0.9314], ["C", "2i", 0.0423, 0.745, 0.6146], ["C", "2i", 0.1056, 0.2775, 0.8089], ["C", "2i", 0.106, 0.7686, 0.8172], ["C", "2i", 0.1389, 0.259, 0.0094], ["C", "2i", 0.1436, 0.7914, 0.6875], ["C", "2i", 0.1423, 0.836, 0.2131], ["C", "2i", 0.195, 0.3094, 0.8826], ["C", "2i", 0.1961, 0.3778, 0.408], ["C", "2i", 0.2102, 0.8817, 0.0975], ["C", "2i", 0.2536, 0.3985, 0.2799], ["C", "2i", 0.3391, 0.4503, 0.3554], ["H", "2i", 0.223, 0.3366, 0.7693], ["H", "2i", 0.257, 0.7594, 0.9516], ["H", "2i", 0.2677, 0.4175, 0.4659], ["H", "2i", 0.3095, 0.8496, 0.83], ["H", "2i", 0.3332, 0.8832, 0.7045], ["H", "2i", 0.3385, 0.9516, 0.0627], ["H", "2i", 0.3067, 0.4053, 0.1799], ["H", "2i", 0.3866, 0.3961, 0.9036], ["O", "2i", 0.3872, 0.2928, 0.0269], ["O", "2i", 0.4059, 0.4613, 0.2299], ["N", "2i", 0.0443, 0.283, 0.133], ["N", "2i", 0.0524, 0.7566, 0.9394], ["N", "2i", 0.2976, 0.9155, 0.1688], ["Br", "2i", 0.2352, 0.8428, 0.5416], ["Br", "2i", 0.346, 0.3746, 0.6143], ["Cl", "2i", 0.2587, 0.8787, 0.305]], "relaxed_in": "r²SCAN+rVV10", "starting_structure": "a measured one from the Crystallography Open Database"}, "ground_state": {"method": "r²SCAN+rVV10", "program": "dft", "energy_above_hull_meV_per_atom": 326, "band_gap_eV": 2.19, "magnetic_order": "none"}, "notes_on_the_results": {"notes": ["The gap with spin–orbit coupling is HSE06's, less the 0.01 eV that the coupling takes from the gap in r²SCAN on this structure.", "The remaining notes are on the crystal's structure and ground state.", "Its volume ends 6% smaller than in the measured structure from which it began. The calculation leaves out thermal and zero-point expansion."]}, "run_times": {"this_property": ["HSE06 single point with band energies (58 atoms, 18 k-points, bands at 9 k-points): 83 s on 32 vCPUs (Intel Xeon).", "r²SCAN single point, 2 runs (58 atoms): 8 s (18 k-points) and 55 s (64 k-points) on 16 vCPUs (Intel Xeon).", "r²SCAN single point with band energies, 3 runs (58 atoms, 18 k-points): from 15 s (bands at 45 k-points) to 38 s (bands at 52 k-points) on 16 vCPUs, summing to 89 s.", "r²SCAN+SOC single point with band energies (58 atoms, 18 k-points, with a search for the band edges over many further k-points): 50 s on 16 vCPUs (Intel Xeon).", "Together these used 98 vCPU-minutes.", "Of these, the runs added for a study of the band edges with spin–orbit coupling (methods run: r²SCAN, r²SCAN+SOC) used 54 vCPU-minutes.", "A calculation may also rest on runs that weren't added for it."]}}